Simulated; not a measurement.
{"formula": "NaAgHgBr4", "space_group": "Imma", "property": "orbital make-up of the electronic states", "method": {"name": "r²SCAN+rVV10, with Löwdin's projections of the states", "program": "our DFT code", "known_error": "In our tests on 61 crystals, our DFT code and VASP agreed within 0.05 eV on a centre and 1 point on a share nine times in ten, but another choice of orbitals often changes a share by 10 to 60% of itself, and typically moves a centre by 0.1 eV, or by 0.3 for an early metal's d and 0.7 for a metal's p."}, "notes": ["Our DFT code projects the states on free atoms' orbitals, made orthogonal by Löwdin's method, and our own script averages over energy, so counts and shares are approximate.", "A shell's centre is the mean energy of the middle 80% of its filled states, over all its element's atoms, and its marks are the means around their 10% and 90% points. Its count includes its share of the bonds, so a formally empty shell has one too.", "Energies are from the valence-band top, and states are counted down to −12 eV, or −17 for Hg 5d and Br 4p. A shell may have gaps between its marks, so its centre is a mean and needn't be a level. Weight in a distant band can pull a mark far out, and the centre too.", "The shares of the highest filled and the lowest empty state are means over any states that are degenerate with them. Those within 0.3 eV can differ, since a flatter band nearby can outweigh that state.", "These states are calculated without spin–orbit coupling, which would split Br 4p and Hg 5d.", "The remaining notes are on the crystal's structure and ground state.", "r²SCAN+rVV10 puts Cu's and Ag's filled d levels too high, so such a compound's gap is typically 1 to 2 eV too narrow, and can close."], "caution": "Some of these results are doubtful; see the notes after them.", "structure": {"cell": {"a": 8.292, "b": 8.41, "c": 11.608}, "sites": [["Na", "4a", 0, 0, 0], ["Ag", "4c", 0.25, 0.25, 0.25], ["Hg", "4e", 0, 0.25, 0.6276], ["Br", "8h", 0, 0.0157, 0.2505], ["Br", "8i", 0.2403, 0.25, 0.0068]], "relaxed_in": "r²SCAN+rVV10", "starting_structure": "a calculated one from the Alexandria database"}, "values": {"filled_shells": {"Ag 4d": {"electrons_per_atom": 9.9, "centre_eV": -2.09, "lower_mark_eV": -3.2, "upper_mark_eV": -0.5}, "Hg 5d": {"electrons_per_atom": 10.0, "centre_eV": -6.23, "lower_mark_eV": -6.4, "upper_mark_eV": -4.8}, "Br 4p": {"electrons_per_atom": 5.6, "centre_eV": -2.17, "lower_mark_eV": -4.2, "upper_mark_eV": -0.7}}, "shares_within_0.3_eV_of_the_valence_band_top_percent": {"Br 4p": 60, "Ag 4d": 37, "Hg 5d": 1, "the rest": 1}, "shares_within_0.3_eV_of_the_conduction_band_bottom_percent": {"Br 4p": 20, "Ag 4d": 2, "the rest": 77}, "shares_of_the_highest_filled_state_percent": {"Br 4p": 61, "Ag 4d": 37, "Hg 5d": 1, "the rest": 1}, "shares_of_the_lowest_empty_state_percent": {"Br 4p": 15, "Ag 4d": 3, "the rest": 82}}, "ground_state": {"method": "r²SCAN+rVV10", "program": "our DFT code", "energy_above_hull_meV_per_atom": 31, "magnetic_order": "none"}, "notes_on_the_results": {"notes": ["The rest of the states lies in shells that aren't named, such as most elements' outer s, or in no orbital, as between the atoms. At the conduction-band bottom it is so large that the named shells are a poor description. Most metals' empty p shells aren't projected on, so their neighbours' counts and shares take in part of that weight."]}, "run_times": {"this_property": ["Our DFT code, r²SCAN+rVV10 single point with density of states (14 atoms, 5×5×5 k-mesh, 10×10×10 k-mesh for the density of states): 48 s on 16 vCPUs (Intel Xeon)."]}}